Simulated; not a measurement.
{"formula": "RbCo(SO4)2", "space_group": "P-1", "property": "refractive index and optical absorption", "method": {"name": "r²SCAN+U by independent particles, moved to HSE06's gap, without excitons, local fields, phonons or spin–orbit coupling", "program": "dft", "known_error": "We have no test on magnets, and in our tests on 54 other crystals with direct gaps over 1.2 eV, it missed the refractive index measured below the gap by 3% on average."}, "notes": ["In a magnet one shift for all transitions is crude, and those within an ion's own shell, which colour many such crystals, are missing.", "The onsets share the error of HSE06's gap. In our tests on 44 magnetic insulators of 3d metals, HSE06 missed the measured gap, mostly an edge of absorption, by 0.7 eV on average, and was usually too wide.", "The remaining notes are on the crystal's structure and ground state.", "In our tests on oxides, the gap in r²SCAN with a U missed measured ones by 0.5 eV on average, and was about as often too wide as too narrow.", "r²SCAN+U can choose the wrong magnetic order, or give one to a crystal that really has none.", "With a U, an order of the d orbitals can distort a crystal far more than it really does."], "caution": "The crystal's structure or ground state is in some doubt; see the notes after the results.", "values": {"refractive_index_at_long_wavelengths": 1.77, "electronic_permittivity": 3.15, "refractive_index_at_589_nm": 1.9, "refractive_index_at_589_nm_by_polarisation": {"at 54° from c": 1.77, "at 45° from b": 1.84, "at 36° from a": 2.08}, "birefringence_at_long_wavelengths": 0.192, "birefringence_at_589_nm": 0.311, "abbe_number": null, "onset_of_direct_absorption_at_1_per_μm_eV": 2.74, "onset_above_band_gap_eV": 0.03, "onset_of_direct_absorption_at_10_per_μm_eV": 2.87, "direct_absorption_at_589_nm_per_μm": 0, "efficiency_of_an_ideal_solar_cell_0.5_μm_thick_by_direct_absorption_percent": 8.0}, "structure": {"cell": {"a": 4.791, "b": 4.805, "c": 8.371, "alpha": 89.1, "beta": 89.07, "gamma": 60.75}, "sites": [["Rb", "1a", 0, 0, 0], ["Co", "1b", 0, 0, 0.5], ["S", "2i", 0.3302, 0.3404, 0.2987], ["O", "2i", 0.0587, 0.6466, 0.3542], ["O", "2i", 0.286, 0.07, 0.3622], ["O", "2i", 0.3338, 0.3314, 0.1252], ["O", "2i", 0.3646, 0.6978, 0.6416]], "relaxed_in": "r²SCAN+U (U = 2.3 eV on Co)", "starting_structure": "a calculated one, made by putting other elements into a structure from the Materials Project or the Crystallography Open Database and relaxing it with the learned potential PET-OMat"}, "ground_state": {"method": "r²SCAN+U", "program": "dft", "energy_above_hull_meV_per_atom": 6, "magnetic_order": "antiferromagnetic", "kind_of_order_is_decided_in_this_method": false}, "notes_on_the_results": {"notes": ["Every transition is moved up by 1.28 eV, which makes the least direct gap 2.73 eV, as in HSE06. The band gap in HSE06 is 2.71 eV, and without phonons nothing is absorbed between the two.", "The transition across r²SCAN+U's least direct gap is forbidden or nearly so: its Kane energy 2|p|²/m is under 0.01 eV. No transition at that point up to 3.0 eV higher has a mean Kane energy of 1 eV.", "Some polarisation reaches 1 per μm at 2.73 eV, and at 2.83 eV all of them do, a spread of 0.10 eV. The first polarisation lies at 45° from c and the last at 38° from c, 82° apart.", "Up to 10 eV, the mean ε₂, smoothed by 0.1 eV, has peaks of 4.1 at 3.3 eV, 1.3 at 4.1 eV, 1.0 at 5.9 eV and 0.70 at 7.0 eV.", "The mean index rises by 0.1869 from 656 to 486 nm, for an Abbe number of 4.8, which doesn't count, since the crystal absorbs at or near those wavelengths.", "Sunlight (AM1.5G) offers 3.9 mA/cm² above the band gap of 2.71 eV, of which a film 500 nm thick on a mirror, with no reflection at its front, absorbs 3.6. With only the radiative loss of a perfect absorber with that gap, a film's efficiency would be 8.0%.", "The remaining notes are on the crystal's structure and ground state.", "The crystal's relaxation began in space group P-3 with 12 atoms in the primitive cell, and didn't keep that symmetry.", "The crystal lies 6 meV per atom above another structure of this formula, one from OQMD in space group C2/m."]}, "run_times": {"this_property": ["HSE06 single point with band energies (24 atoms, 40 k-points, bands at 6 k-points, spin-polarised): 72 s on 16 vCPUs (AMD EPYC).", "r²SCAN+U single point with independent-particle optics (24 atoms, 128 k-points, 168 bands, k·p interpolation between the k-points, spin-polarised): 2.5 min on 16 vCPUs (Intel Xeon).", "r²SCAN+U single point with independent-particle optics (24 atoms, 128 k-points, 1 k-point for the optics, 41 empty bands, spin-polarised): 57 s on 16 vCPUs (AMD EPYC).", "Together these used 74 vCPU-minutes."]}}